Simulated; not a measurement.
{"formula": "V2W5Mo", "space_group": "Pbam", "property": "optical response and colour of a metal", "method": {"name": "r²SCAN", "program": "dft", "known_error": "In our tests on 21 metals, its reflectance near 633 nm missed the measured one by 4 percentage points in the median, but by 19 to 28 in copper, TiN and AuAl₂, and in an earlier test by 38 in VN."}, "notes": ["The spectrum is that of independent particles, without local fields or spin–orbit coupling. The free electrons' damping isn't calculated, but taken as 0.1 eV. The transitions between bands are smeared by 0.1 eV, and their lifetimes, which would smooth peaks and dips, are left out.", "A reflectance is a flat surface's at normal incidence, and the colour is that of its mirror reflection in daylight. They and ε are means over polarisations. The film is free-standing and has that mean ε, and the sunlight is AM1.5G. The sphere is far smaller than the wavelength, and a value for a range is a mean over photon energy.", "The lowest plasmon is taken as the first energy at which ε₁ rises through zero with an ε₂ under 2, or under 5 if that zero is sharp."], "structure": {"cell": {"a": 6.243, "b": 12.472, "c": 3.123}, "sites": [["V", "4g", 0.2492, 0.3753, 0], ["W", "2b", 0, 0, 0.5], ["W", "4g", 0.2495, 0.6248, 0], ["W", "4h", 0.0004, 0.7505, 0.5], ["Mo", "2d", 0, 0.5, 0.5]], "relaxed_in": "r²SCAN", "starting_structure": "a calculated one from the Alexandria database"}, "values": {"unscreened_plasma_energy_of_free_electrons_eV": 6.4, "least_unscreened_plasma_energy_over_polarisations_eV": 6.14, "polarisation_of_plasmon_and_onset": "none, as they are those of the mean ε", "lowest_plasmon_eV": null, "interband_onset_eV": null, "reflectance_percent": {"450 nm": 54, "550 nm": 55, "633 nm": 59, "650 nm": 59}, "permittivity_at_633_nm": {"ε1": -1.9, "ε2": 25}, "interband_ε2": {"0.5 eV": 33, "0.75 eV": 31, "1 eV": 35, "1.25 eV": 35, "1.5 eV": 32, "2 eV": 24, "3 eV": 20, "5 eV": 23}, "plasmonic_quality_−ε1/ε2_at_633_nm": 0.07, "colour_CIELAB": {"L*": 79, "a*": 2, "b*": 1, "C*": 3}, "sunlight_absorbed_by_an_opaque_piece_percent": 36, "daylight_through_a_10_nm_film_percent": 19, "width_of_hyperbolic_range_eV": 0.0, "absorption_of_a_small_sphere_in_water_um2_per_um3": {"400 to 700 nm": 11, "700 to 1350 nm": 4.1}, "mean_interband_ε2_from_800_to_2500_nm": 33}, "ground_state": {"method": "r²SCAN", "program": "dft", "energy_above_hull_meV_per_atom": 12, "magnetic_order": "none"}, "notes_on_the_results": {"notes": ["The free electrons' plasma energy is 6.40 eV (6.5 along a, 6.1 along b and 6.6 along c). The mean ε₁ first rises through zero at 2.15 eV, but with an ε₂ of 23 that is too damped to count as a plasmon. The mean ε has no plasmon up to 24 eV.", "Up to 8 eV, the mean ε₂ of the transitions between bands has a local peak of 25 at 4.7 eV. It is already over 1 at 0.3 eV, the lowest energy that is looked at, so no onset is given.", "The absorption of a small sphere of it in water has no strong, clear peak between 0.5 and 5 eV, but rises to 23 μm² per μm³ by 5 eV. The sphere's plasmon needs ε₁ near −3.5 and a small ε₂.", "From 2.13 eV to 2.20 eV, ε₁ is negative for one polarisation and positive for another. But to count as hyperbolic it has to be larger in size than ε₂ in both, and no such range is 0.05 eV wide. Within that stretch it comes nearest at 2.17 eV, where ε is 0.44 + 23i along a, 0.49 + 23i along b and −0.45 + 23i along c."]}, "run_times": {"this_property": ["r²SCAN single point with independent-particle optics (16 atoms, 252 k-points, 126-point k-mesh for the optics, 266 bands, k·p interpolation between the k-points): 8.0 min on 4 vCPUs (Intel Xeon)."]}}